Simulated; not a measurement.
{"formula": "KAgBr6", "space_group": "P-1", "property": "spin–orbit splittings at the band edges", "method": {"name": "r²SCAN with spin–orbit coupling", "program": "dft", "known_error": "In our tests on 11 semiconductors with no atom heavier than tellurium, r²SCAN's split-off energies were typically 5% under the measured ones (in Carrier and Wei, arXiv:cond-mat/0403409), while its gaps are usually too narrow, and its spin splittings have had only one test against measurement (Sakano et al., arXiv:1205.3005)."}, "notes": ["The bands, and so the gap, were made self-consistent with spin–orbit coupling, with no atom moved.", "The crystal has an inversion, which with time reversal keeps every level twofold, so no band's spins are split.", "Coordinates of k are in the reciprocal axes of the conventional cell.", "The remaining notes are on the crystal's structure and ground state.", "r²SCAN+rVV10 puts Cu's and Ag's filled d levels too high, so such a compound's gap is typically 1 to 2 eV too narrow, and can close."], "caution": "The crystal's structure or ground state is in some doubt; see the notes after the results.", "structure": {"cell": {"a": 5.227, "b": 7.898, "c": 8.189, "alpha": 117.15, "beta": 99.54, "gamma": 108.15}, "sites": [["K", "1a", 0, 0, 0], ["Ag", "1h", 0.5, 0.5, 0.5], ["Br", "2i", 0.1007, 0.5685, 0.9091], ["Br", "2i", 0.1982, 0.0747, 0.4612], ["Br", "2i", 0.3428, 0.7698, 0.7025]], "relaxed_in": "r²SCAN+rVV10", "starting_structure": "a calculated one from the Alexandria database"}, "values": {"r²SCAN_gap_without_the_coupling_eV": 1.19, "r²SCAN_gap_with_the_coupling_eV": 1.16, "valence_top_at": "zone-boundary point k = (0.5, −0.5, 0.5)", "conduction_bottom_at": "near k = (0.21, −0.23, 0.19)", "valence_spin_splitting_meV": 0, "valence_spin_splitting_coefficient_α_eV_Å": 0, "conduction_spin_splitting_meV": 0, "conduction_spin_splitting_coefficient_α_eV_Å": 0}, "ground_state": {"method": "r²SCAN+rVV10", "program": "dft", "energy_above_hull_meV_per_atom": 82, "magnetic_order": "none"}, "notes_on_the_results": {"notes": ["Without the coupling, neither edge is a threefold level that lies clear of the other bands, so no split-off energy is given.", "The remaining notes are on the crystal's structure and ground state.", "The crystal's relaxation moved far from the starting structure."]}, "run_times": {"this_property": ["r²SCAN single point (8 atoms, 45 k-points): 9 s on 4 vCPUs (Intel Xeon).", "r²SCAN single point (8 atoms, 175 k-points): 19 s on 16 vCPUs (Intel Xeon).", "r²SCAN single point with band energies (8 atoms, 45 k-points, bands at 155 k-points): 8 s on 16 vCPUs (Intel Xeon).", "r²SCAN single point with band energies, 2 runs (8 atoms, 45 k-points): 9 s (bands at 15 k-points) and 17 s (bands at 38 k-points) on 4 vCPUs (Intel Xeon).", "r²SCAN+SOC single point with band energies (8 atoms, 45 k-points, with a search for the band edges over many further k-points): 16 s on 16 vCPUs (Intel Xeon).", "Together these used 14 vCPU-minutes."]}}